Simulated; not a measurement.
{"formula": "Sc2Co3Si", "space_group": "P6_3/mmc", "property": "Raman spectrum", "method": {"name": "harmonic modes at Γ, from force constants by displacements in r²SCAN", "program": "The DFT code, with our own scripts for the modes and their symmetries", "known_error": "In our tests on 8 metals, half of 23 measured Raman lines were met within 2.1%, but three were 13 to 15% off."}, "notes": ["The lines' areas aren't calculated.", "Scattering by magnons is left out.", "The k-points can move a metal's low modes far: in our tests a denser mesh raised one by half in one metal, and made a large imaginary one real in another.", "The remaining notes are on the crystal's structure and ground state.", "r²SCAN puts the magnetic metals Cr, Fe and Co too low in energy beside many of their compounds, so one that has been made can seem unstable, most of all where that element is among its competing phases.", "r²SCAN can give a metal moments that are too large, or that the real one lacks, and can choose the wrong order."], "caution": "Some of these results are doubtful; see the notes after them.", "values": {"lines_allowed_by_symmetry": 7, "strongest_line_cm-1": null, "strongest_line_percent_of_area": null, "strongest_line_efficiency_1e-9_per_cm_per_sr": null, "total_efficiency_1e-9_per_cm_per_sr": null, "lines": [{"frequency_cm-1": 109, "symmetry": "E2g", "kinetic_energy_and_motion": "Co 99%"}, {"frequency_cm-1": 184, "symmetry": "E2g", "kinetic_energy_and_motion": "Co 95%"}, {"frequency_cm-1": 206, "symmetry": "E1g", "kinetic_energy_and_motion": "Co 100%"}, {"frequency_cm-1": 242, "symmetry": "E1g", "kinetic_energy_and_motion": "Sc 100%"}, {"frequency_cm-1": 250, "symmetry": "E2g", "kinetic_energy_and_motion": "Sc 95%"}, {"frequency_cm-1": 262, "symmetry": "A1g", "kinetic_energy_and_motion": "Sc 99%"}, {"frequency_cm-1": 305, "symmetry": "A1g", "kinetic_energy_and_motion": "Co 99%"}], "optical_modes_by_where_symmetry_allows_them": {"Raman": "2A1g + 2E1g + 3E2g", "infrared": "2A2u + 3E1u", "neither Raman nor infrared": "A2g + 2B1g + B1u + 3B2u + 3E2u"}}, "structure": {"cell": {"a": 4.911, "c": 7.949}, "sites": [["Sc", "4f", "1/3", "2/3", 0.0668], ["Co", "6h", 0.8282, 0.6564, 0.25], ["Si", "2a", 0, 0, 0]], "relaxed_in": "r²SCAN", "starting_structure": "a calculated one from the Materials Project"}, "ground_state": {"method": "r²SCAN", "program": "dft", "energy_above_hull_meV_per_atom": 15, "magnetic_order": "antiferromagnetic"}, "notes_on_the_results": {"notes": ["In r²SCAN the crystal has no gap, so any laser would be in resonance.", "A separate calculation of its harmonic spectrum, by frozen waves, found no imaginary mode at its own wavevectors."]}, "run_times": {"this_property": ["r²SCAN finite-difference Γ-point phonons with their ground state (12 atoms, 700 k-points, spin-polarised): 15 min on 16 vCPUs (AMD EPYC)."]}}